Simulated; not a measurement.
{"material": "amorphous Ga₂₀Si₁₆Ge₁₄S₅₀", "nominal_atomic_percent": {"Ga": 20.0, "Ge": 14.0, "S": 50.0, "Si": 16.0}, "how_its_cells_were_made": "A learned potential (a NEP) cooled 6 melts of about 100 atoms (starting temperature 1200 K) at 0.7 K/ps, under 0.3 GPa, and another, PET-MAD, annealed them. VASP, in r²SCAN+rVV10 without spin, then relaxed each glass's atoms and volume at 0 K. The melts were cooled under a load, which was chosen to bring six trial glasses near their measured densities. So fast a quench leaves more disorder than a real glass has, and the composition may really crystallise or unmix.", "cell": "Number 2 of 6. One cell's values scatter about the glass's.", "atoms_in_the_cell": {"Ga": 20, "Ge": 14, "S": 50, "Si": 16}, "structure": {"method": "A learned potential's quench, last relaxed in r²SCAN+rVV10 by our DFT code.", "cubic_cell_side_angstrom": 13.559, "positions_angstrom": {"Ga": [[12.53, 12.14, 8.24], [7.99, 11.7, 10.45], [7.94, 4.52, 9.33], [11.2, 0.52, 2.8], [9.03, 4.72, 6.22], [1.24, 7.35, 4.99], [4.54, 3.0, 4.56], [1.89, 9.78, 10.7], [7.04, 2.29, 12.15], [4.72, 11.52, 9.9], [12.48, 2.07, 9.71], [12.54, 4.85, 6.9], [11.03, 1.81, 7.64], [2.87, 5.49, 7.36], [6.4, 0.66, 8.56], [5.17, 6.79, 8.97], [1.62, 13.06, 9.44], [13.26, 8.22, 8.12], [2.67, 4.53, 10.87], [11.14, 3.69, 10.87]], "Ge": [[4.7, 2.4, 8.75], [4.94, 3.49, 11.0], [5.59, 6.34, 6.48], [5.19, 9.27, 9.05], [2.41, 1.57, 8.56], [3.79, 9.67, 6.9], [1.77, 9.52, 8.31], [1.38, 1.79, 6.25], [13.03, 0.7, 4.84], [1.7, 5.29, 3.89], [1.22, 4.18, 6.04], [8.89, 2.71, 10.61], [4.87, 3.88, 6.8], [8.82, 1.12, 8.68]], "S": [[3.32, 3.58, 1.0], [0.67, 12.46, 4.18], [10.28, 8.33, 11.39], [9.99, 9.09, 1.1], [10.13, 9.9, 4.42], [7.47, 10.04, 8.69], [3.31, 7.84, 1.75], [6.18, 13.13, 10.71], [7.22, 3.72, 7.23], [12.71, 6.8, 9.78], [13.01, 13.35, 10.15], [1.6, 10.44, 0.88], [6.63, 9.77, 5.39], [2.83, 0.1, 1.61], [3.85, 11.42, 3.74], [11.96, 4.31, 2.49], [0.07, 9.16, 11.84], [11.25, 4.91, 12.8], [1.06, 9.39, 4.11], [7.25, 0.95, 0.44], [3.38, 7.42, 6.11], [1.16, 3.14, 9.59], [9.7, 12.79, 9.57], [11.14, 11.39, 12.13], [10.72, 1.61, 0.58], [1.16, 11.68, 7.61], [5.51, 5.73, 2.8], [11.58, 12.01, 1.96], [13.3, 7.44, 1.48], [2.85, 6.39, 9.41], [3.31, 1.01, 5.12], [8.31, 4.12, 1.36], [5.18, 12.44, 7.5], [1.39, 5.58, 12.35], [12.77, 7.17, 6.11], [11.59, 13.31, 6.44], [11.67, 10.03, 8.76], [9.22, 1.26, 3.46], [10.89, 3.42, 5.86], [7.99, 11.59, 2.63], [2.76, 11.98, 11.07], [8.3, 12.45, 6.1], [9.46, 6.02, 8.19], [3.44, 8.47, 11.84], [7.76, 10.59, 12.4], [0.22, 2.45, 0.08], [8.49, 5.78, 4.32], [6.69, 2.56, 4.02], [6.21, 5.47, 10.58], [4.83, 10.83, 0.4]], "Si": [[2.58, 13.14, 3.7], [8.27, 10.91, 4.61], [11.45, 5.29, 8.99], [1.36, 4.25, 0.4], [11.92, 3.44, 0.53], [3.74, 4.48, 2.92], [0.2, 5.39, 2.09], [8.73, 2.03, 1.52], [11.82, 9.74, 10.96], [1.37, 8.62, 2.21], [3.4, 11.64, 1.7], [9.72, 9.91, 12.7], [7.21, 4.45, 3.23], [6.85, 11.18, 6.98], [3.37, 9.27, 0.16], [9.96, 10.74, 2.45]]}}, "density": {"method": "The volume that VASP's r²SCAN+rVV10 gave after the learned potential's quench.", "known_error": "It was about 4% under the measured density in 32 chalcogenide glasses and films.", "g_per_cm3": 2.97}, "thermal_conductivity": {"method": "Calculated by the harmonic theory of Allen and Feldman, in r²SCAN+rVV10 without spin, by our plane-wave PAW DFT code. That relaxed the cell's atoms again at its volume, to 0.003 eV/Å, and found its force constants by perturbation theory, at 420 eV and Γ. They were interpolated to 4×4×4 wavevectors, with the long-ranged forces of the Born charges. A mode's diffusivity sums its couplings to the others by the heat flux, and we gave that sum's delta function a Gaussian's standard deviation of 0.71 meV, which is four spacings of the lower half of the modes. The modes have Bose–Einstein statistics, and the structure is frozen at every temperature. Anharmonicity, the long free paths of sound waves, any electrons' heat and a film's interfaces are left out.", "known_error": "It usually reads low, and it failed its check on changes. For about 35 chalcogenide glasses and films at room temperature, it gave a median of about 0.75 of the measured value, and 0.6 to 1.15 for eight in ten. Most bulk selenides read about 0.7, as did Ge₂Sb₂Te₅, the best-measured film, while one laboratory's films and two Te-rich glasses mostly read high. It followed the changes among bulk Ge–Ga–Se glasses, but among like tellurides it did worse than assuming none. Other temperatures are unchecked, and many such glasses soften or crystallise below 600 K.", "at_300_k_w_per_m_k": 0.241, "along_x_y_and_z_at_300_k_w_per_m_k": [0.28, 0.211, 0.231], "by_temperature_w_per_m_k": {"100 K": 0.19, "150 K": 0.216, "200 K": 0.229, "250 K": 0.236, "300 K": 0.241, "400 K": 0.246, "500 K": 0.248, "600 K": 0.249}}, "dielectric_response": {"method": "Perturbation theory in r²SCAN+rVV10 by our DFT code, on one shifted k-point, with the ions' part from the harmonic modes at Γ. One soft mode can dominate that part in a cell.", "known_error": "These weren't checked against measurements, and defect levels in a quenched cell's gap can inflate them. In 99 chalcogenide cells the electronic constant was a median 6% above that of a method in VASP, and the static one 9%. In this cell, the program warned that the k-points may be too few for this response.", "electronic_dielectric_constant": 6.64, "static_dielectric_constant": 9.9, "mean_born_charges_e": {"Ga": 2.08, "Ge": 0.29, "S": -1.69, "Si": 2.43}}, "run_times": ["r²SCAN+rVV10 relaxation, perturbation theory with a field and Allen–Feldman sums in our DFT code (100 atoms): 805 s on 16 vCPUs (AMD EPYC)."]}